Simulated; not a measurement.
{"conductor": "RuAl (CsCl type)", "boundary": "Σ19 (331)[1-10] symmetric tilt boundary", "disorientation_deg": 26.5, "series": ["The resistance of grain boundaries in RuAl (CsCl type): symmetric tilt about [1-10]", "The resistance of the Σ19 (331)[1-10] symmetric tilt boundary in cubic conductors"], "method": "Landauer transmission at zero bias between two semi-infinite perfect crystals, from plane-wave PAW DFT in our DFT code, in r²SCAN, PBEsol and LAK (the meta-GGA of Lebeda, Aschebrock and Kümmel), all on one structure. The junction's potential comes from a slab of 282 atoms, with about 15 Å or more of each crystal, k-points that span 38 Å or more, a Gaussian smearing of 0.1 eV and no search for lower electronic states. The program then solved that slab again with Fermi–Dirac occupations at 300 K, on k-points that it chose for an error of 1% in the resistance (144 inequivalent ones in r²SCAN, where the table of runs counts the first run's). Each crystal's potential comes from a bulk run of its own. The plane waves fade out smoothly around 450 eV in r²SCAN, 360 eV in PBEsol and 570 eV in LAK. The conductance per area, G, is averaged over the electrons' energies at 300 K, with the atoms at rest, and is summed over 258 inequivalent k-points in r²SCAN, which the program refined. With G₁ and G₂ the perfect crystals' ballistic conductances, the specific resistance is 1/G − (1/G₁ + 1/G₂)/2, a formula that takes the arriving electrons' directions to be randomised. 1 fΩ m² is 10⁻¹⁵ Ω m².", "structure_found_by": "The clean boundary is flat, ordered and at 0 K. 1,424 trials on interatomic potentials, ranked by the learned potential PET-MAD, proposed its forms, at the crystal's own composition. r²SCAN relaxed the best in a periodic bicrystal, whose boundaries are about 12 Å apart, and this is the lowest that ended soundly, or the simplest that ties with it. It was then set between two perfect crystals at r²SCAN's lattice, which were held at the offset of that bicrystal's grains, and r²SCAN relaxed the 18 Å between them again, in a slab with about 7 Å or more of each.", "tests": "On 15 ordered grain boundaries in 11 conductors, 25 Å of each crystal in the slab changed the resistance by at most 0.5%. Relaxing a region about 10 Å thicker around each of those boundaries changed its resistance by at most 2%. As a second code, SIESTA with TBtrans repeated 200 of our smaller ordered boundaries in PBEsol, on the same structures and by the same formula. Of those, 95 had a guest, and 183 were drawn at random. It gave no result on 2 more. Our DFT code's whole resistance differed from SIESTA's by a median 1.3%, and by at most 20%.", "lab_check": "We found no usable measurement of the resistance of a boundary or fault in such a compound. On elemental metals' clean boundaries this method missed its lab check, as in earlier studies, since real polycrystals resisted up to several times as much.", "results": {"r²SCAN": {"specific_resistance_fOhm_m2": 1.06, "conductance_per_fOhm_m2": 0.5601, "perfect_crystal's_ballistic_conductance_per_fOhm_m2": 1.37, "percent_of_channels_reflected": 59.2, "program's_estimate_of_the_k_sum's_error_in_the_conductance_percent": 0.8}, "PBEsol": {"specific_resistance_fOhm_m2": 1.02, "conductance_per_fOhm_m2": 0.5707, "perfect_crystal's_ballistic_conductance_per_fOhm_m2": 1.37, "percent_of_channels_reflected": 58.4, "program's_estimate_of_the_k_sum's_error_in_the_conductance_percent": 0.9}, "LAK": {"specific_resistance_fOhm_m2": 1.11, "conductance_per_fOhm_m2": 0.5428, "perfect_crystal's_ballistic_conductance_per_fOhm_m2": 1.37, "percent_of_channels_reflected": 60.3, "program's_estimate_of_the_k_sum's_error_in_the_conductance_percent": 0.8}}, "range_across_methods_as_percent_of_their_mean": 8.3, "resistivity_that_one_such_boundary_across_a_line_every_10_nm_would_add_uOhm_cm": {"r²SCAN": 10.6, "PBEsol": 10.2, "LAK": 11.1}, "copper_calculated_likewise": {"boundary": "Σ5 (210)[001] symmetric tilt boundary", "specific_resistance_fOhm_m2": {"r²SCAN": 0.142, "PBEsol": 0.14, "LAK": 0.146}, "this_boundary's_over_that": {"r²SCAN": 7.5, "PBEsol": 7.3, "LAK": 7.6}}, "the_boundary": {"about": "In r²SCAN, for the clean boundary in the periodic bicrystal. A bond joins unlike atoms within 3.23 Å. An atom is disturbed if its neighbours lie, as a root mean square, over a tenth of the shortest bond from their places in either grain.", "lattice_constants_A": [2.983, 2.983, 2.983], "energy_J_m2": 1.684, "excess_volume_A3_per_A2": 0.35, "repeat's_area_A2": 77.6, "the_boundary's_plane_is": "no mirror or glide plane", "disturbed_atoms_per_nm2": 36.1, "net_bonds_missing_per_nm2": 18.0, "shortest_distances_A": {"bicrystal": {"Al–Al": 2.48, "Al–Ru": 2.33, "Ru–Ru": 2.31}, "bulk": {"Al–Al": 2.98, "Al–Ru": 2.58, "Ru–Ru": 2.98}}}, "its_electrons": {"method": "r²SCAN", "percent_reflected_at_0.15_eV_below_the_Fermi_level_at_it_and_0.15_eV_above": [58, 59, 59]}, "structure": {"repeat_in_the_plane_A": [[8.4373, 0.0, 0.0], [2.1093, 9.1943, 0.0]], "lower_crystal": {"fills_the_heights_below_A": 3.212, "vectors_A": [[4.2186, 0.0, 0.0], [-2.1093, 9.1943, 0.0], [0.0, -2.9035, 0.6844]], "atoms_A": [["Ru", 7.38, 6.929, 3.725], ["Al", 7.38, 5.961, 6.12]]}, "atoms_between_A": [["Al", 5.27, 8.387, 3.389], ["Al", 9.489, 8.384, 3.37], ["Ru", 7.376, 6.935, 3.726], ["Ru", 3.165, 6.935, 3.727], ["Al", 5.27, 5.486, 4.076], ["Al", 9.489, 5.483, 4.055], ["Ru", 7.378, 4.034, 4.403], ["Ru", 3.163, 4.032, 4.41], ["Al", 5.268, 2.571, 4.759], ["Al", 1.054, 2.548, 4.742], ["Ru", 7.377, 1.125, 5.079], ["Ru", 3.164, 1.121, 5.109], ["Al", 7.378, 8.871, 5.463], ["Al", 3.163, 8.875, 5.465], ["Ru", 9.489, 7.428, 5.749], ["Ru", 5.27, 7.433, 5.797], ["Al", 7.377, 5.979, 6.122], ["Al", 3.163, 5.982, 6.123], ["Ru", 1.054, 4.472, 6.411], ["Ru", 5.268, 4.515, 6.46], ["Al", 7.373, 3.05, 6.779], ["Al", 3.167, 3.05, 6.812], ["Ru", 1.048, 1.621, 7.173], ["Ru", 5.273, 1.614, 7.172], ["Al", 7.38, 0.178, 7.448], ["Al", 3.161, 0.153, 7.545], ["Ru", 3.135, 7.916, 7.889], ["Ru", 7.405, 7.91, 7.888], ["Al", 9.487, 6.353, 8.01], ["Al", 5.274, 6.469, 8.148], ["Ru", 3.168, 4.988, 8.493], ["Ru", 7.375, 4.968, 8.486], ["Al", 1.056, 3.564, 8.874], ["Al", 5.272, 3.534, 8.877], ["Ru", 3.16, 2.116, 9.243], ["Ru", 7.391, 2.093, 9.249], ["Al", 5.232, 0.62, 9.546], ["Al", 1.099, 0.621, 9.556], ["Ru", 9.49, 8.213, 9.835], ["Ru", 5.274, 8.352, 10.056], ["Al", 7.312, 6.908, 10.233], ["Al", 3.233, 6.92, 10.242], ["Ru", 9.495, 5.646, 10.463], ["Ru", 5.267, 5.495, 10.5], ["Al", 3.144, 4.066, 10.873], ["Al", 7.398, 4.1, 10.882], ["Ru", 0.947, 2.445, 11.357], ["Ru", 5.399, 2.422, 11.363], ["Ru", 7.381, 0.739, 11.386], ["Al", 3.174, 1.137, 11.458], ["Ru", 3.163, 6.056, 12.606], ["Al", 9.486, 4.624, 12.611], ["Ru", 7.384, 6.071, 12.61], ["Al", 5.282, 4.596, 12.641], ["Al", 5.271, 7.501, 12.707], ["Al", 9.496, 7.523, 12.738], ["Ru", 1.123, 0.014, 12.845], ["Ru", 5.212, 0.011, 12.863], ["Al", 7.385, 1.325, 13.778], ["Al", 3.163, 1.266, 13.935], ["Ru", 1.077, 2.668, 14.015], ["Ru", 5.253, 2.658, 14.033], ["Al", 7.387, 4.219, 14.42], ["Al", 3.163, 4.215, 14.433], ["Ru", 9.495, 5.689, 14.737], ["Ru", 5.273, 5.692, 14.741], ["Al", 3.159, 7.135, 14.943], ["Al", 7.39, 7.136, 14.946], ["Ru", 9.494, 8.539, 15.251], ["Ru", 5.273, 8.489, 15.295], ["Al", 1.055, 0.754, 15.682], ["Al", 5.275, 0.747, 15.685], ["Ru", 7.385, 2.269, 16.062], ["Ru", 3.165, 2.278, 16.127], ["Al", 1.049, 3.736, 16.413], ["Al", 5.283, 3.737, 16.419], ["Ru", 3.164, 5.186, 16.769], ["Ru", 7.386, 5.192, 16.763], ["Al", 9.495, 6.646, 17.09], ["Al", 5.273, 6.629, 17.115], ["Ru", 3.161, 8.072, 17.385], ["Ru", 7.389, 8.071, 17.386], ["Al", 7.384, 0.314, 17.722], ["Al", 3.166, 0.299, 17.742], ["Ru", 1.057, 1.777, 18.098], ["Ru", 5.275, 1.777, 18.099], ["Al", 7.385, 3.233, 18.448], ["Al", 3.165, 3.245, 18.481], ["Ru", 9.491, 4.692, 18.804], ["Ru", 5.278, 4.687, 18.81], ["Al", 3.166, 6.154, 19.138], ["Al", 7.384, 6.156, 19.137], ["Ru", 9.494, 7.597, 19.473], ["Ru", 5.275, 7.595, 19.478], ["Al", 3.166, 9.037, 19.796], ["Al", 7.385, 9.037, 19.797], ["Ru", 7.385, 1.294, 20.149], ["Ru", 3.165, 1.291, 20.156], ["Al", 1.058, 2.743, 20.496], ["Al", 5.274, 2.74, 20.497], ["Ru", 7.385, 4.203, 20.841], ["Ru", 3.165, 4.208, 20.851], ["Al", 9.493, 5.66, 21.189], ["Al", 5.277, 5.659, 21.191], ["Ru", 7.386, 7.108, 21.531], ["Ru", 3.166, 7.108, 21.531]], "upper_crystal": {"fills_the_heights_above_A": 21.698, "vectors_A": [[-4.2186, 0.0, 0.0], [2.1093, -9.1943, 0.0], [0.0, 2.9035, 0.6844]], "atoms_A": [["Ru", 3.167, 2.265, 16.052], ["Al", 3.167, 3.233, 18.447]]}}, "run_times": ["r²SCAN relaxation between two leads, in our DFT code (186 atoms): 21 s on one H200.", "r²SCAN transmission in our DFT code (282 atoms): 2,355 s on one H200.", "PBEsol transmission in our DFT code (282 atoms): 469 s on one H200.", "LAK transmission in our DFT code (282 atoms): 5,907 s on one H200."]}